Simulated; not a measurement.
{"material": "amorphous Si₀.₆Zr₀.₄O₂ on InAlAs₂", "family": "amorphous insulators on silicon, germanium and other cubic channels", "design": {"channel": "InAlAs2", "host": "Si", "guest": "Zr", "share": 0.4, "nitrogen": 0}, "what": "one cell of amorphous Si₀.₆Zr₀.₄O₂", "formula": "Zr14O70Si21", "method": "Quenched from the melt with the learned potential PET-MAD, which also gave the vibrations, and relaxed with its cell in r²SCAN (our DFT code). The gap with vibrations is from one snapshot, so its difference from the gap at rest is noisy. A gap is at Γ. It passes over one filled level for every 20 anions, and up to as many empty ones that are spread over fewer than ten atoms. The optical permittivity is from r²SCAN in VASP.", "check_against_measurements": {"summary": "This method failed its check, against internal photoemission from one group on 12 channels and photoemission from seven groups on silicon. Between channels, a change in the insulator's conduction edge over the channel's valence edge was 0.68 eV off (root mean square), where 0.5 was allowed and predicting no change gives 0.70. A change of insulator was 0.69 eV off for electrons, against 0.64, and 0.87 for holes, against 0.92. Without silica, both were about twice as far off as predicting no change. Against internal photoemission, the conduction edges of insulators other than silica lay 0.5 eV too low on silicon, on average, and 0.5 eV too high on germanium. Barriers for holes were 0.7 eV too high on average, and Al₂O₃'s and HfO₂'s on silicon 0.9 to 2.3 eV too high. Nine of the alloy channels weren't compared, SiGe among them. The channel's gap, which the barrier for electrons subtracts, is unchecked, as are the density, the permittivity and the bonds.", "properties": {}}, "caveats": ["By our own rule, a cell is partly crystallised if its cations' strongest Bragg peak is over half a perfect crystal's. Glassy ones have 0.15 to 0.4 of it, and some lie between.", "The hybrid's gaps of these glasses can miss those of real films by about 2 eV either way. Silica's is 9.9 eV against a measured 8.9 (Afanas'ev and Stesmans, 2000)."], "quench_ps": 13.8, "partly_crystallised": false, "density_g_cm3": 3.339, "optical_permittivity_zz": 2.945, "gap_ev": {"r2scan": 5.011, "hse06": 6.027, "dielectric_dependent_pbe0": 7.702, "dielectric_dependent_pbe0_with_vibrations": 7.296}, "cations": {"Si": {"anions_around": 4.0, "median_bond_angstrom": 1.622}, "Zr": {"anions_around": 6.286, "median_bond_angstrom": 2.127}}, "largest_force_left_ev_angstrom": 0.032, "structure_from_learned_potential": {"lattice_angstrom": [[11.36, 0.0, 0.0], [0.0, 11.36, 0.0], [0.0, 0.0, 11.36]], "sites_fractional": [["O", 0.4514, 0.8418, 0.1757], ["Si", 0.3786, 0.9526, 0.1272], ["Si", 0.4303, 0.7027, 0.1508], ["O", 0.8707, 0.2731, 0.4026], ["Si", 0.0896, 0.2311, 0.7473], ["O", 0.234, 0.0636, 0.5593], ["O", 0.6362, 0.6209, 0.8629], ["Si", 0.5756, 0.3003, 0.6184], ["O", 0.9707, 0.738, 0.5867], ["O", 0.7788, 0.4104, 0.9051], ["Si", 0.9972, 0.7195, 0.8819], ["O", 0.0504, 0.1372, 0.8466], ["O", 0.4043, 0.6245, 0.5087], ["Si", 0.5955, 0.6994, 0.3662], ["O", 0.2342, 0.2564, 0.7522], ["O", 0.2567, 0.7983, 0.4497], ["O", 0.7901, 0.5261, 0.7107], ["O", 0.9058, 0.7317, 0.3678], ["O", 0.6022, 0.1592, 0.6504], ["Si", 0.803, 0.8253, 0.3449], ["O", 0.4509, 0.4199, 0.1197], ["O", 0.393, 0.0571, 0.2234], ["Si", 0.2162, 0.3545, 0.3508], ["O", 0.8333, 0.9469, 0.2784], ["O", 0.8373, 0.1733, 0.9339], ["O", 0.4337, 0.9775, 0.9993], ["O", 0.9809, 0.9515, 0.5208], ["Zr", 0.0807, 0.8835, 0.1125], ["O", 0.7629, 0.8382, 0.4857], ["O", 0.7247, 0.9749, 0.0806], ["O", 0.6879, 0.7702, 0.2798], ["Zr", 0.8838, 0.8903, 0.68], ["Zr", 0.9006, 0.1178, 0.5062], ["Zr", 0.8218, 0.6629, 0.5395], ["O", 0.7972, 0.9598, 0.8612], ["O", 0.8356, 0.1563, 0.1927], ["O", 0.5414, 0.796, 0.4586], ["O", 0.8746, 0.3921, 0.2061], ["Zr", 0.3221, 0.3115, 0.0891], ["O", 0.3023, 0.4612, 0.3452], ["Si", 0.4983, 0.1154, 0.3018], ["O", 0.6443, 0.2863, 0.0907], ["O", 0.225, 0.7142, 0.6647], ["O", 0.0627, 0.3631, 0.8001], ["O", 0.6073, 0.0724, 0.9028], ["O", 0.745, 0.0731, 0.4675], ["Zr", 0.9796, 0.2603, 0.2542], ["Si", 0.207, 0.3842, 0.8213], ["O", 0.4025, 0.0905, 0.7925], ["O", 0.9927, 0.8388, 0.8044], ["Zr", 0.6144, 0.9605, 0.5227], ["Si", 0.7623, 0.6387, 0.8029], ["O", 0.625, 0.0643, 0.2601], ["O", 0.9964, 0.2504, 0.0614], ["Zr", 0.8089, 0.3159, 0.0479], ["Zr", 0.7587, 0.4142, 0.3883], ["O", 0.9045, 0.5127, 0.4685], ["Si", 0.4604, 0.0899, 0.9187], ["O", 0.0581, 0.1404, 0.3923], ["O", 0.8146, 0.2807, 0.7103], ["Zr", 0.7415, 0.1156, 0.7637], ["Zr", 0.0756, 0.8111, 0.4446], ["O", 0.4565, 0.7384, 0.7759], ["O", 0.1892, 0.2927, 0.2227], ["O", 0.4372, 0.289, 0.5979], ["Zr", 0.3022, 0.6394, 0.3679], ["Si", 0.1541, 0.1608, 0.4982], ["O", 0.7663, 0.7386, 0.6993], ["O", 0.6122, 0.3755, 0.7367], ["Si", 0.7522, 0.3948, 0.7657], ["O", 0.6808, 0.6002, 0.4325], ["O", 0.4698, 0.6742, 0.0162], ["Si", 0.9741, 0.1387, 0.9694], ["Si", 0.7532, 0.0402, 0.2029], ["O", 0.0726, 0.8692, 0.2818], ["Si", 0.1618, 0.5957, 0.7048], ["Si", 0.6861, 0.9512, 0.9474], ["Si", 0.049, 0.5157, 0.4658], ["O", 0.6393, 0.4307, 0.2656], ["O", 0.2984, 0.6693, 0.1878], ["O", 0.8638, 0.6646, 0.8973], ["O", 0.2423, 0.9324, 0.1018], ["Si", 0.5584, 0.351, 0.1839], ["O", 0.9989, 0.0206, 0.0418], ["O", 0.2402, 0.3818, 0.9586], ["Zr", 0.3867, 0.7666, 0.6069], ["O", 0.6108, 0.8345, 0.9308], ["O", 0.0622, 0.2086, 0.6059], ["O", 0.8912, 0.0724, 0.6804], ["O", 0.0699, 0.6197, 0.8108], ["Si", 0.534, 0.7191, 0.8927], ["O", 0.2472, 0.2574, 0.4498], ["O", 0.4961, 0.6465, 0.274], ["O", 0.4518, 0.9415, 0.6097], ["O", 0.1142, 0.6238, 0.3995], ["O", 0.655, 0.3504, 0.5098], ["O", 0.0462, 0.7458, 0.0119], ["O", 0.2559, 0.5004, 0.7591], ["Zr", 0.3946, 0.1162, 0.6205], ["O", 0.4137, 0.1998, 0.9973], ["O", 0.4836, 0.2533, 0.2616], ["O", 0.4882, 0.0891, 0.4403], ["O", 0.0799, 0.3973, 0.3857], ["O", 0.0994, 0.5172, 0.5982], ["O", 0.6993, 0.9581, 0.6727]]}, "structure_after_r2scan": {"lattice_angstrom": [[11.482, 0.042, -0.035], [0.042, 11.73, -0.162], [-0.035, -0.162, 11.033]], "sites_fractional": [["O", 0.4457, 0.8451, 0.181], ["Si", 0.3783, 0.9538, 0.1286], ["Si", 0.4308, 0.7101, 0.148], ["O", 0.8734, 0.268, 0.4126], ["Si", 0.0897, 0.2339, 0.7495], ["O", 0.2376, 0.0713, 0.5508], ["O", 0.6396, 0.6269, 0.8629], ["Si", 0.575, 0.3001, 0.6225], ["O", 0.9705, 0.7372, 0.5823], ["O", 0.7748, 0.4116, 0.9165], ["Si", 0.9967, 0.72, 0.8795], ["O", 0.0506, 0.1433, 0.848], ["O", 0.4045, 0.6286, 0.4991], ["Si", 0.5974, 0.701, 0.3624], ["O", 0.2327, 0.2581, 0.7521], ["O", 0.2516, 0.7915, 0.4471], ["O", 0.7897, 0.5208, 0.7154], ["O", 0.9022, 0.7339, 0.3597], ["O", 0.6012, 0.1654, 0.6601], ["Si", 0.8017, 0.8277, 0.343], ["O", 0.4532, 0.4132, 0.1231], ["O", 0.396, 0.0585, 0.2256], ["Si", 0.2125, 0.3555, 0.3509], ["O", 0.8311, 0.9485, 0.2844], ["O", 0.8362, 0.172, 0.9362], ["O", 0.4349, 0.9763, 0.9985], ["O", 0.9802, 0.9458, 0.5188], ["Zr", 0.0818, 0.8899, 0.1073], ["O", 0.7646, 0.8393, 0.4892], ["O", 0.7301, 0.9712, 0.0812], ["O", 0.6855, 0.7763, 0.2781], ["Zr", 0.8762, 0.8909, 0.6796], ["Zr", 0.8998, 0.1072, 0.5009], ["Zr", 0.8235, 0.665, 0.5321], ["O", 0.801, 0.9622, 0.8594], ["O", 0.8387, 0.1516, 0.1983], ["O", 0.542, 0.7938, 0.4605], ["O", 0.8686, 0.3832, 0.2172], ["Zr", 0.3253, 0.3085, 0.0924], ["O", 0.2957, 0.4595, 0.338], ["Si", 0.502, 0.1178, 0.3019], ["O", 0.6427, 0.2788, 0.0935], ["O", 0.2344, 0.7056, 0.6679], ["O", 0.063, 0.3638, 0.8015], ["O", 0.6088, 0.0684, 0.9051], ["O", 0.7427, 0.0683, 0.4724], ["Zr", 0.9812, 0.257, 0.2587], ["Si", 0.206, 0.3847, 0.8224], ["O", 0.4029, 0.0913, 0.7932], ["O", 0.9863, 0.8352, 0.8029], ["Zr", 0.6103, 0.9563, 0.5224], ["Si", 0.7651, 0.6371, 0.8024], ["O", 0.6271, 0.07, 0.2566], ["O", 0.9935, 0.2498, 0.0662], ["Zr", 0.8042, 0.3125, 0.0541], ["Zr", 0.7638, 0.4059, 0.3936], ["O", 0.9052, 0.5157, 0.4645], ["Si", 0.4635, 0.0867, 0.9217], ["O", 0.0599, 0.1391, 0.3865], ["O", 0.8082, 0.2804, 0.7189], ["Zr", 0.7419, 0.1186, 0.7649], ["Zr", 0.072, 0.8075, 0.4412], ["O", 0.4642, 0.7423, 0.7665], ["O", 0.1902, 0.285, 0.2227], ["O", 0.4383, 0.2861, 0.5973], ["Zr", 0.2967, 0.6346, 0.3608], ["Si", 0.1534, 0.1649, 0.4965], ["O", 0.7683, 0.7339, 0.6981], ["O", 0.6096, 0.3811, 0.7414], ["Si", 0.7487, 0.3959, 0.7719], ["O", 0.6818, 0.6056, 0.4274], ["O", 0.4709, 0.6858, 0.0096], ["Si", 0.9725, 0.14, 0.9712], ["Si", 0.7561, 0.0409, 0.2053], ["O", 0.0676, 0.8703, 0.2786], ["Si", 0.167, 0.5941, 0.7049], ["Si", 0.689, 0.951, 0.9439], ["Si", 0.048, 0.5185, 0.4592], ["O", 0.6392, 0.4235, 0.2735], ["O", 0.301, 0.6724, 0.1814], ["O", 0.867, 0.6649, 0.8984], ["O", 0.243, 0.9356, 0.1024], ["Si", 0.5583, 0.3455, 0.1891], ["O", 0.0002, 0.0253, 0.0409], ["O", 0.2414, 0.3801, 0.9631], ["Zr", 0.3866, 0.7692, 0.6002], ["O", 0.6156, 0.8376, 0.9254], ["O", 0.0585, 0.2034, 0.6066], ["O", 0.887, 0.0695, 0.6787], ["O", 0.0712, 0.6225, 0.8079], ["Si", 0.5397, 0.7251, 0.8874], ["O", 0.2377, 0.2679, 0.4578], ["O", 0.5008, 0.6505, 0.2647], ["O", 0.449, 0.944, 0.6046], ["O", 0.1093, 0.6222, 0.3903], ["O", 0.6564, 0.3453, 0.5131], ["O", 0.0494, 0.7497, 0.0121], ["O", 0.2536, 0.4971, 0.7622], ["Zr", 0.3969, 0.1185, 0.6176], ["O", 0.4184, 0.1951, 0.0038], ["O", 0.4844, 0.2517, 0.2671], ["O", 0.4937, 0.0901, 0.4431], ["O", 0.0762, 0.3994, 0.379], ["O", 0.1045, 0.5192, 0.5926], ["O", 0.6929, 0.9592, 0.6756]]}, "run_times": ["r²SCAN and HSE06 on the channel's crystal in our DFT code (8 atoms): 322 s on 16 vCPUs (Intel Xeon).", "melt, quench and vibrations of the glass with PET-MAD, 6 runs (105 atoms): 914 to 1,838 s each on 4 vCPUs (AMD EPYC, Intel Xeon).", "r²SCAN relaxation of the glass in our DFT code, 6 runs (105 atoms): 167 to 313 s each on 16 vCPUs (AMD EPYC).", "levels of the glass in our DFT code, once with HSE06 and twice with dielectric-dependent PBE0, 6 runs (105 atoms): 193 to 270 s each on 16 vCPUs (AMD EPYC).", "melt and quench of the insulator on the channel with PET-MAD, 10 runs (250 atoms): 1,016 to 1,370 s each on 16 vCPUs (AMD EPYC).", "r²SCAN relaxation of the stack in our DFT code, 10 runs (250 atoms): 243 to 719 s each on 16 vCPUs (AMD EPYC, Intel Xeon)."]}